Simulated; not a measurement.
{"material": "amorphous W₇₆Si₂₄", "nominal_atomic_percent": {"Si": 24.0, "W": 76.0}, "how_its_cells_were_made": "The learned potential PET-MAD-S 1.6 cooled 6 melts of about 100 atoms (starting temperature 3000 to 3500 K) at 33 to 39 K/ps, with its pressure corrected to DFT's, to 45% of their starting temperature, and then to 300 K in a few ps. VASP, in r²SCAN at one k-point, without spin, then relaxed each glass's atoms and volume at 0 K. So fast a quench leaves more disorder than a real glass has, and the composition may really crystallise or unmix.", "cells": 6, "density": {"method": "The volume that VASP's r²SCAN gave after the learned potential's quench.", "known_error": "Against 31 measured amorphous metals it was 3% high on average, and its root-mean-square error in a change was 9%.", "g_per_cm3": 15.8}, "resistivity": {"method": "Calculated by the Kubo–Greenwood formula, in r²SCAN without spin, by our plane-wave PAW DFT code, at 500 eV on a shifted 3×3×3 mesh. The formula's delta function is broadened to a half-width of 0.1 eV at 1/e of its height. The cells' conductivities are averaged over the axes and then over the cells. The structure is VASP's relaxed one, with no thermal motion, so the temperature enters only by the Fermi function. Spin–orbit coupling, localisation beyond the cell, and a real sample's impurities, voids and surfaces are left out.", "known_error": "It narrowly missed our bar on 93 measured amorphous metals with under 40% of Mn, Fe and Co. It was about 10% low on average, and the root-mean-square error of the logarithm was 26% (32% among films), against 53% for one constant. By a split made afterwards, the 71 that are based on transition metals give 21% against 28%, with 83% of clearly different pairs in the right order, where our bar is 85%. All ten that measure over 300 µΩ cm came out at 0.4 to 0.7 of that. Only one of the 93 held nitrogen, and none was a boride or phosphide of an early transition metal.", "numerical_tests": "In tests on other cells, a 4×4×4 mesh moved seven resistivities by −2 to +7%. In PBEsol, 200 atoms moved three glasses' by about 1%, and raised a better conductor's by 19%. Our own sum on VASP's matrix elements agreed within 3% in three cells, in r²SCAN and PBEsol.", "cautions": ["Some of these results are doubtful; see the notes after them."], "at_300_k_microohm_cm": 164.0, "its_standard_error_over_the_cells": 2.0, "by_cell_microohm_cm": {"1": 165.0, "2": 169.0, "3": 169.0, "4": 158.0, "5": 160.0, "6": 164.0}, "at_other_broadenings_microohm_cm": {"0.05 eV": 174.0, "0.2 eV": 161.0, "0.4 eV": 155.0}, "notes_on_the_results": {"cautions": ["In cells 1, 2 and 6, the program found no broadening at which the conductivity is level at 300 K.", "Among the checked alloys that were calculated at 100 to 200 µΩ cm, one constant did as well as this method (22%), so a small difference from another such alloy may not be real."]}}, "thermal_conductivity": {"method": "The electrons' part is from the same Kubo–Greenwood sums, in r²SCAN without spin, by our plane-wave PAW DFT code. The vibrations' part is by the harmonic theory of Allen and Feldman, in r²SCAN without spin, by our plane-wave PAW DFT code. That relaxed the atoms of cells 1 and 2 again, and found the force constants by perturbation theory, at 500 eV and Γ with the levels smeared by 0.2 eV. They were interpolated to 4×4×4 wavevectors, and the theory's delta function was given a standard deviation of 0.49 meV. The structure is frozen at every temperature. Anharmonicity and the long free paths of sound waves are left out.", "known_error": "It failed our check on 17 totals from laboratories, with a root-mean-square error of the logarithm of 44%, against 42% for a guess from one resistivity for all. Without one paper's three Fe–Sn films, whose values are indirect, those are 27 and 39%. By a split made afterwards, the seven non-magnetic ones, all bulk glasses of Zr or Pd, give 9 and 15%, but are too few to judge by. The electrons' part has the resistivity's error. In five non-magnetic glasses the vibrations' part was 0.4 to 0.8 of what the measured total leaves after the Wiedemann–Franz law. Only room temperature was compared.", "total_at_300_k_w_per_m_k": 4.98, "electrons_part_at_300_k_w_per_m_k": 4.46, "their_lorenz_number_v2_per_k2": 2.44e-08, "vibrations_part_at_300_k_w_per_m_k": 0.53, "total_by_temperature_w_per_m_k": {"100 K": 1.93, "150 K": 2.73, "200 K": 3.49, "250 K": 4.24, "300 K": 4.98, "400 K": 6.48, "500 K": 7.99, "600 K": 9.54}}, "thermopower": {"method": "The same Kubo–Greenwood sums, in r²SCAN without spin, by our plane-wave PAW DFT code.", "known_error": "It isn't converged in the mesh or the broadening, and halving or doubling that flipped its sign in about a third of 270 alloys. In three papers' nine glasses, eight of them based on Ca or Ga, its sign was right, and its root-mean-square error was 4 µV/K, against 6 for guessing zero. It didn't follow their changes with composition.", "at_300_k_microvolt_per_k": -3.4, "its_standard_error_over_the_cells": 1.0, "at_other_broadenings_microvolt_per_k": {"0.05 eV": -4.9, "0.2 eV": -1.9}}, "density_of_states": {"method": "Our sums over the same levels, in r²SCAN without spin, by our plane-wave PAW DFT code, each broadened by exp(−x²/s²) with s = 0.15 eV, and counting both spins.", "known_error": "It wasn't checked against measurements. A measured Sommerfeld coefficient is larger than the bare one, by the electrons' coupling to vibrations and spins.", "at_the_fermi_level_per_ev_and_atom": 0.54, "bare_sommerfeld_coefficient_mj_per_k2_and_mole_of_atoms": 1.3, "by_depth_below_the_fermi_level_per_ev_and_atom": {"0.5 eV": 0.59, "1 eV": 0.7, "1.5 eV": 0.79, "2 eV": 0.89, "2.5 eV": 0.96, "3 eV": 1.01, "3.5 eV": 0.96, "4 eV": 0.82, "4.5 eV": 0.67, "5 eV": 0.59, "5.5 eV": 0.51, "6 eV": 0.43, "6.5 eV": 0.35, "7 eV": 0.32, "7.5 eV": 0.21, "8 eV": 0.01}}, "thermodynamics": {"method": "Our harmonic sums over the modes of cells 1 and 2, in r²SCAN without spin, by our plane-wave PAW DFT code, at constant volume and with no part for electrons or spins.", "known_error": "They weren't checked against measurements. They leave out anharmonicity, expansion, the glass transition and the configurational entropy.", "heat_capacity_j_per_g_k": {"100 K": 0.104, "150 K": 0.13, "200 K": 0.144, "250 K": 0.152, "300 K": 0.157, "400 K": 0.162, "500 K": 0.165, "600 K": 0.167}, "vibrational_entropy_at_300_k_j_per_k_and_mole_of_atoms": 33.5, "zero_point_energy_mev_per_atom": 34.4}, "run_times": ["r²SCAN ground state and Kubo–Greenwood sums in our DFT code, 6 runs (100 atoms): 177 to 222 s each on 16 vCPUs (AMD EPYC).", "r²SCAN relaxation, perturbation theory and Allen–Feldman sums in our DFT code, 2 runs (100 atoms): 668 to 733 s each on 16 vCPUs (AMD EPYC)."]}